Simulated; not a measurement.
{"formula": "TlCaSbI6", "space_group": "P312", "property": "Bader charges", "method": {"name": "r²SCAN+rVV10, with Bader's analysis of the density", "program": "our DFT code", "known_error": "In our tests on over 100 crystals, our DFT code's and VASP's mean charges of an element differed by 0.01 e in the median, and by about 0.3 e at most, in perchlorates, where our DFT code's match a calculation with all the electrons."}, "notes": ["A Bader charge is not an oxidation state: in a salt it's usually smaller, and in an alloy it also counts how the atoms share the space.", "Our own script averages the atoms' charges, and gives any maximum of the density on a bond between two like atoms of a non-metal or metalloid to those atoms.", "The values leave out spin–orbit coupling.", "The remaining notes are on the crystal's structure and ground state.", "Without spin–orbit coupling, the gap in r²SCAN+rVV10 of a halide of Tl or Pb is typically about 10% too narrow.", "With spin–orbit coupling a gap in r²SCAN+rVV10 is usually too narrow, so it needn't be nearer the real one than the gap without."], "values": {"mean_charges_e": {"Tl": 0.62, "Ca": 1.52, "Sb": 1.08, "I": -0.54}, "mean_basin_volumes_Å3": {"Tl": 33.3, "Ca": 14.6, "Sb": 23.1, "I": 52.2}}, "structure": {"cell": {"a": 7.833, "c": 7.374}, "sites": [["Tl", "1a", 0, 0, 0], ["Ca", "1d", "1/3", "2/3", 0.5], ["Sb", "1f", "2/3", "1/3", 0.5], ["I", "6l", 0.3669, 0.0083, 0.7414]], "relaxed_in": "r²SCAN+rVV10", "starting_structure": "a calculated one from the Alexandria database"}, "ground_state": {"method": "r²SCAN+rVV10", "program": "our DFT code", "energy_above_hull_meV_per_atom": 38, "magnetic_order": "none"}, "run_times": {"this_property": ["Our DFT code, r²SCAN+rVV10 single point with Bader charges (9 atoms, 5×5×5 k-mesh): 46 s on 4 vCPUs (Intel Xeon)."]}}